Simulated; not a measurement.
{"formula": "ZrTaPd14", "space_group": "P4/mmm", "property": "orbital make-up of the electronic states", "method": {"name": "r²SCAN, with Löwdin's projections of the states", "program": "our DFT code", "known_error": "In our tests on 61 crystals, our DFT code and VASP agreed within 0.05 eV on a centre and 1 point on a share nine times in ten, but another choice of orbitals often changes a share by 10 to 60% of itself, and typically moves a centre by 0.1 eV, or by 0.3 for an early metal's d and 0.7 for a metal's p."}, "notes": ["Our DFT code projects the states on free atoms' orbitals, made orthogonal by Löwdin's method, and our own script averages over energy, so counts and shares are approximate.", "A shell's centre is the mean energy of the middle 80% of its filled states, over all its element's atoms, and its marks are the means around their 10% and 90% points. Its count includes its share of the bonds, so a formally empty shell has one too.", "Energies are from the Fermi level, and states are counted down to −12 eV, or −17 for Zr 4d and Ta 5d. A shell may have gaps between its marks, so its centre is a mean and needn't be a level. Weight in a distant band can pull a mark far out, and the centre too.", "Densities of states are of both spins, and are converged to about 5%, except beside narrow peaks and in dips. Those at the Fermi level are averaged over about 0.1 eV, so beside a steep edge they take in its tail.", "The rest of the states lies in shells that aren't named, such as most elements' outer s, or in no orbital, as between the atoms. Most metals' empty p shells aren't projected on, so their neighbours' counts and shares take in part of that weight.", "These states are calculated without spin–orbit coupling, which would split Ta 5d."], "values": {"filled_shells": {"Zr 4d": {"electrons_per_atom": 2.7, "centre_eV": -3.25, "lower_mark_eV": -5.2, "upper_mark_eV": -0.8}, "Ta 5d": {"electrons_per_atom": 3.5, "centre_eV": -3.4, "lower_mark_eV": -5.2, "upper_mark_eV": -0.9}, "Pd 4d": {"electrons_per_atom": 9.3, "centre_eV": -2.75, "lower_mark_eV": -4.8, "upper_mark_eV": -0.7}}, "states_at_the_fermi_level_per_eV_per_atom": 0.8, "mean_states_per_eV_per_atom_in_ranges_from_the_fermi_level": {"−1.5 to 0 eV": 1.38, "−0.3 to 0 eV": 0.99, "0 to 0.3 eV": 0.58, "0 to 1.5 eV": 0.37}, "shares_at_the_fermi_level_percent": {"Pd 4d": 74, "Ta 5d": 5, "Zr 4d": 4, "the rest": 17}, "states_at_the_fermi_level_per_eV_per_atom_of_its_element": {"Zr 4d": 0.47, "Ta 5d": 0.69, "Pd 4d": 0.68}}, "structure": {"cell": {"a": 5.583, "c": 7.855}, "sites": [["Zr", "1a", 0, 0, 0], ["Ta", "1c", 0.5, 0.5, 0], ["Pd", "1b", 0, 0, 0.5], ["Pd", "1d", 0.5, 0.5, 0.5], ["Pd", "2e", 0, 0.5, 0.5], ["Pd", "2f", 0, 0.5, 0], ["Pd", "8r", 0.2529, 0.2529, 0.2452]], "relaxed_in": "r²SCAN", "starting_structure": "a calculated one from the Alexandria database"}, "ground_state": {"method": "r²SCAN", "program": "our DFT code", "energy_above_hull_meV_per_atom": 41, "magnetic_order": "none"}, "notes_on_the_results": {"notes": ["Within 1.5 eV of the Fermi level the density of states, per eV and atom and averaged over about 0.1 eV, is highest (1.72) at −0.70 eV. Within 1.5 eV of the Fermi level it is lowest (0.23) at +0.75 eV."]}, "run_times": {"this_property": ["Our DFT code, r²SCAN single point with density of states (16 atoms, 245 k-points, 1,296-point k-mesh for the density of states): 21 s on 16 vCPUs (AMD EPYC)."]}}